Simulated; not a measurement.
{"formula": "Sn5Te4S", "space_group": "I4/mmm", "property": "orbital make-up of the electronic states", "method": {"name": "r²SCAN+rVV10, with Löwdin's projections of the states", "program": "our DFT code", "known_error": "In our tests on 61 crystals, our DFT code and VASP agreed within 0.05 eV on a centre and 1 point on a share nine times in ten, but another choice of orbitals often changes a share by 10 to 60% of itself, and typically moves a centre by 0.1 eV, or by 0.3 for an early metal's d and 0.7 for a metal's p."}, "notes": ["Our DFT code projects the states on free atoms' orbitals, made orthogonal by Löwdin's method, and our own script averages over energy, so counts and shares are approximate.", "A shell's centre is the mean energy of the middle 80% of its filled states, over all its element's atoms, and its marks are the means around their 10% and 90% points. Its count includes its share of the bonds, so a formally empty shell has one too.", "Energies are from the Fermi level, and states are counted down to −17 eV. A shell may have gaps between its marks, so its centre is a mean and needn't be a level. Weight in a distant band can pull a mark far out, and the centre too.", "Densities of states are of both spins, and are converged to about 5%, except beside narrow peaks and in dips. Those at the Fermi level are averaged over about 0.1 eV, so beside a steep edge they take in its tail.", "The rest of the states lies in shells that aren't named, such as most elements' outer s, or in no orbital, as between the atoms.", "These states are calculated without spin–orbit coupling, which would split Sn 5p and Te 5p."], "caution": "The crystal's structure or ground state is in some doubt; see the notes after the results.", "structure": {"cell": {"a": 4.416, "c": 31.101}, "sites": [["Sn", "2a", 0, 0, 0], ["Sn", "4e", 0, 0, 0.2016], ["Sn", "4e", 0, 0, 0.408], ["Te", "4e", 0, 0, 0.0995], ["Te", "4e", 0, 0, 0.3021], ["S", "2b", 0, 0, 0.5]], "relaxed_in": "r²SCAN+rVV10", "starting_structure": "a calculated one from the Alexandria database"}, "values": {"filled_shells": {"Sn 5s": {"electrons_per_atom": 1.9, "centre_eV": -6.56, "lower_mark_eV": -9.5, "upper_mark_eV": -1.3}, "Sn 5p": {"electrons_per_atom": 1.9, "centre_eV": null, "lower_mark_eV": null, "upper_mark_eV": -1.5}, "Te 5s": {"electrons_per_atom": 1.8, "centre_eV": -11.74, "lower_mark_eV": -12.6, "upper_mark_eV": -7.5}, "Te 5p": {"electrons_per_atom": 4.3, "centre_eV": -3.3, "lower_mark_eV": -6.9, "upper_mark_eV": -1.1}, "S 3p": {"electrons_per_atom": 4.6, "centre_eV": -3.56, "lower_mark_eV": -6.4, "upper_mark_eV": -1.9}}, "states_at_the_fermi_level_per_eV_per_atom": 0.047, "mean_states_per_eV_per_atom_in_ranges_from_the_fermi_level": {"−1.5 to 0 eV": 0.35, "−0.3 to 0 eV": 0.054, "0 to 0.3 eV": 0.078, "0 to 1.5 eV": 0.45}, "shares_at_the_fermi_level_percent": {"Sn 5p": 58, "Te 5p": 17, "Sn 5s": 8, "Te 5s": 3, "S 3p": 2, "the rest": 11}, "states_at_the_fermi_level_per_eV_per_atom_of_its_element": {"Sn 5s": 0.008, "Sn 5p": 0.055, "Te 5s": 0.004, "Te 5p": 0.02, "S 3p": 0.011}}, "ground_state": {"method": "r²SCAN+rVV10", "program": "our DFT code", "energy_above_hull_meV_per_atom": 56, "magnetic_order": "none"}, "notes_on_the_results": {"notes": ["Part of Sn 5p lies far down, among the s bands, which pull its lower mark down to −11.4 eV, and can pull its centre too, which comes out at −4.29 eV, so neither is given as a value.", "Within 1.5 eV of the Fermi level the density of states, per eV and atom and averaged over about 0.1 eV, is highest (0.81) at +1.05 eV. Within 1.5 eV of the Fermi level it is lowest (0.021) at −0.05 eV.", "The remaining notes are on the crystal's structure and ground state.", "The ground state's bands, in r²SCAN+rVV10, touch or overlap only slightly, and that functional can close a real gap."]}, "run_times": {"this_property": ["Our DFT code, r²SCAN+rVV10 single point with density of states (10 atoms, 8×8×8 k-mesh, 15×15×15 k-mesh for the density of states): 33 s on 16 vCPUs (AMD EPYC)."]}}